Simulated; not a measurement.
{"formula": "Li3AuO2", "space_group": "P4_2/mnm", "property": "relaxed structure and formation energy", "method": {"name": "r²SCAN", "program": "dft", "known_error": "On oxides and halides in our tests, it missed measured formation enthalpies by 0.07 eV per atom and volumes by 1% on average. Its competing phases and elements may have used any of our builds. Put on one zero, their energies agreed within 0.13 meV per atom in nine of ten, but about one magnetic run in fifty ended in another state."}, "notes": ["A learned potential took the relaxation's first steps, and DFT finished it. No distortion of lower symmetry was looked for, except any that an order of spins or orbitals brings, so the crystal may be unstable against one.", "The values with spin–orbit coupling rest on a further run, with no atom moved. All the others leave it out.", "The hull is built from a list of measured and predicted phases of these elements, in the same method. Most of those were relaxed by a learned potential and then loosely by DFT, which in a few left the potential's cell as it was.", "In our tests the cohesive energies of 22 transition metals missed by 0.4 eV per atom on average, and a compound carries its elements' errors in proportion.", "A label such as Li1 counts that element's sites, in the structure's order.", "The formation energy is relative to bcc Li, fcc Au and O₂ molecules.", "Our list of phases has no other structure of this formula, so none was compared.", "In our tests on compounds of Rh, Ir, Pd, Pt or Au with oxygen or a halogen, the gap in r²SCAN was typically 30 to 50% narrower than HSE06's, which may itself be too wide.", "With spin–orbit coupling a gap in r²SCAN is usually too narrow, so it needn't be nearer the real one than the gap without."], "values": {"formation_energy_eV_per_atom": -1.528, "energy_above_hull_meV_per_atom": 57, "cohesive_energy_eV_per_atom": 3.83, "band_gap_eV": 3.05, "gap_is_direct": true, "least_direct_gap_eV": 3.05, "density_g_per_cm3": 5.8, "volume_Å3_per_atom": 11.93, "magnetic_order": "none", "formation_energy_with_spin_orbit_eV_per_atom": -1.526, "band_gap_with_spin_orbit_eV": 2.84, "least_direct_gap_with_spin_orbit_eV": 2.84, "dimensions_of_bonding": 3, "is_polar": false, "nearest_neighbours_Å": {"Li–O": 1.84, "Au–O": 2.02}, "neighbours": {"Li1": "2 O at 1.84 Å (162° apart)", "Li2": "4 O (2 at 1.94 and 2 at 2.05 Å) [LiO₄, with angles of 97, 98, 107 and 155°]", "Au": "2 O at 2.02 Å (178° apart)", "O": "5 Li (1 at 1.84, 2 at 1.94 and 2 at 2.05 Å) and 1 Au at 2.02 Å [OLi₅Au octahedron, uneven bonds, angles 73 to 98°]"}, "shortest_distances_of_other_pairs_Å": {"Li–Li": 2.45, "Li–Au": 2.8, "Au–Au": 3.56}, "lowest_mixture_of_other_formulas": [{"formula": "Li5AuO4", "space_group": "C2/m", "share_of_atoms": 0.556, "formation_energy_eV_per_atom": -1.664, "structure_is_from": "the Materials Project"}, {"formula": "Li2O", "space_group": "Fm-3m", "share_of_atoms": 0.333, "formation_energy_eV_per_atom": -1.982, "structure_is_from": "the Materials Project"}, {"formula": "Au", "share_of_atoms": 0.111}], "energy_above_that_mixture_meV_per_atom": 57}, "structure": {"cell": {"a": 8.7, "c": 3.782}, "sites": [["Li", "4f", 0.187, 0.187, 0], ["Li", "8i", 0.1401, 0.5115, 0], ["Au", "4g", 0.1447, 0.8553, 0], ["O", "8i", 0.0159, 0.3117, 0]], "relaxed_in": "r²SCAN", "before_relaxation": {"source": "a guess, made by putting other elements into another crystal's structure, and relaxing or resizing it with learned potentials", "space_group": "P4_2/mnm", "cell": {"a": 8.688, "c": 3.787}, "sites": [["Li", "4f", 0.1862, 0.1862, 0], ["Li", "8i", 0.1392, 0.5097, 0], ["Au", "4g", 0.1452, 0.8548, 0], ["O", "8i", 0.0158, 0.3126, 0]]}}, "notes_on_the_results": {"notes": ["Through its 2 O, Li1 shares corners with 8 Li (Li–O–Li 94 to 168°). Through its 4 O, Li2 shares edges with 5 Li, and corners with 6 Li (Li–O–Li 94 to 168°). That count leaves out Au.", "The relaxed crystal is itself among the listed phases, one built by analogy with a form of Na₃AuO₂.", "No moments survive from a start with parallel spins.", "The band gap is direct, at Z."]}, "run_times": {"relaxation_and_ground_state": ["The learned potential PET-MAD, first guess at the structure, which DFT may not use (24 atoms): 9 s on 4 vCPUs (AMD EPYC).", "r²SCAN single point, 3 runs (24 atoms): from 12 s (126 k-points) to 18 s (32 k-points, spin-polarised) on 4 vCPUs (Intel Xeon), summing to 42 s.", "r²SCAN relaxation (24 atoms, 32 k-points, 5 steps): 36 s on 4 vCPUs (Intel Xeon).", "r²SCAN single point with band energies (24 atoms, 32 k-points, bands at 35 k-points): 12 s on 16 vCPUs (Intel Xeon).", "r²SCAN single point with band energies, 2 runs (24 atoms, 32 k-points): 15 s (bands at 5 k-points) and 22 s (bands at 6 k-points) on 4 vCPUs (Intel Xeon).", "r²SCAN+SOC single point with band energies, 2 runs (24 atoms, 24 k-points): 9 s (bands at 9 k-points) and 18 s (with a search for the band edges over many further k-points) on 16 vCPUs (Intel Xeon).", "Together these used 19 vCPU-minutes."]}}